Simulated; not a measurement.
{"formula": "MnPtGa", "space_group": "P6_3/mmc", "property": "an error bar on a formation energy", "method": {"name": "BEEF-vdW's ensemble, starting from the crystal as relaxed in r²SCAN", "program": "VASP 6.6.1", "settings": {"compare": "elements"}, "run_in": "BEEF-vdW", "as_run": ["Energies in BEEF-vdW, by VASP. Each spread is one standard deviation over its ensemble of functionals, with the structures and densities held.", "The crystal was relaxed again in BEEF-vdW, from its ground state's magnetic order, and its volume grew by 3.7%."], "by_quantity": ["formation energy: BEEF-vdW, with its ensemble's spread"], "in_general": "The crystal, its elements and competing phases are relaxed in BEEF-vdW, which has an ensemble of variants (Wellendorff et al., 2012). All variants are GGAs with the same dispersion, so their spread misses shared errors. Of our 124 nonmagnetic compounds, 65% had a measured enthalpy within one spread. BEEF-vdW's formation enthalpies averaged 0.18 eV per atom too shallow for insulators, 0.12 for carbides, nitrides and borides, and about right for intermetallics. VASP gives the energies, their parts, forces and stresses, and ASE makes the ensemble's members from the parts. Our own scripts step the structures to their minima, take differences between phases, and work out the members' spread and shares."}, "notes": ["Energies in BEEF-vdW, by VASP. Each spread is one standard deviation over its ensemble of functionals, with the structures and densities held.", "It wasn't set against any competing phase.", "All the ensemble's functionals are GGAs, so its spread leaves out what a U or exact exchange would do to d or f electrons with moments. Our 124 test compounds had no moments."], "structure": {"cell": {"a": 4.326, "c": 5.577}, "sites": [["Mn", "2a", 0, 0, 0], ["Pt", "2c", "1/3", "2/3", 0.25], ["Ga", "2d", "1/3", "2/3", 0.75]], "relaxed_in": "r²SCAN", "starting_structure": "a measured one from the Crystallography Open Database"}, "values": {"formation_energy_in_BEEF-vdW_in_eV_per_atom": -0.478, "spread_of_the_formation_energy_over_BEEF-vdW's_ensemble_in_eV_per_atom": 0.166}, "notes_on_the_results": {"notes": ["The crystal was relaxed again in BEEF-vdW, from its ground state's magnetic order, and its volume grew by 3.7%.", "Formation energy: −0.478 eV per atom, with a spread of 0.166, from α-Mn (space group I-43m, taken as ferrimagnetic, unlike the real metal), fcc Pt (space group Fm-3m, ferromagnetic in BEEF-vdW, unlike the real metal) and α-Ga (space group Cmce)."], "on_the_method": {"uncertainty_of_the_calculation": {"formation energy": "0.17 eV per atom"}}}, "run_times": {"this_calculation": ["VASP, BEEF-vdW single point, 2 runs (6 atoms, spin-polarised): 29 s (100 k-points, light settings) and 2.1 min (567 k-points) on 16 vCPUs.", "The learned potential PET-OMat, finite-difference Hessian to precondition DFT's relaxation, 2 runs (6 atoms): 9 s each on 4 vCPUs (AMD EPYC).", "VASP, BEEF-vdW relaxation, 2 runs (6 atoms, spin-polarised, 3 steps): 4.5 min (294 k-points) and 6.2 min (567 k-points) on 16 vCPUs (AMD EPYC).", "VASP, BEEF-vdW single point with its error ensemble, 3 runs: from 28 s (1 atom, 19×19×19 k-mesh, spin-polarised) to 2.6 min (4 atoms, 1,440 k-points) on 16 vCPUs, summing to 4.3 min.", "VASP, BEEF-vdW single point with its error ensemble (29 atoms, 6×6×6 k-mesh, spin-polarised): 30 min on 32 vCPUs (AMD EPYC).", "Together these used 21 vCPU-hours."]}}